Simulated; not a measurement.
{"formula": "Y", "space_group": "Fm-3m", "property": "optical response and colour of a metal", "method": {"name": "r²SCAN", "program": "dft", "known_error": "In our tests on 21 metals, its reflectance near 633 nm missed the measured one by 4 percentage points in the median, but by 19 to 28 in copper, TiN and AuAl₂, and in an earlier test by 38 in VN."}, "notes": ["The spectrum is that of independent particles, without local fields or spin–orbit coupling. The free electrons' damping isn't calculated, but taken as 0.1 eV. The transitions between bands are smeared by 0.1 eV, and their lifetimes, which would smooth peaks and dips, are left out.", "A reflectance is a flat surface's at normal incidence, and the colour is that of its mirror reflection in daylight. They and ε are means over polarisations. The film is free-standing and has that mean ε, and the sunlight is AM1.5G. The sphere is far smaller than the wavelength, and a value for a range is a mean over photon energy.", "The lowest plasmon is taken as the first energy at which ε₁ rises through zero with an ε₂ under 2, or under 5 if that zero is sharp. The strongest peak of energy loss can lie far higher.", "The remaining notes are on the crystal's structure and ground state.", "A real form can lie above another if it is made at high pressure or temperature. DFT can also misrank two forms, as r²SCAN puts rutile above anatase, and hcp Co above bcc."], "values": {"unscreened_plasma_energy_of_free_electrons_eV": 4.09, "lowest_plasmon_eV": 6.07, "interband_onset_eV": null, "reflectance_percent": {"450 nm": 54, "550 nm": 56, "633 nm": 56, "650 nm": 56}, "permittivity_at_633_nm": {"ε1": -4.0, "ε2": 17}, "interband_ε2": {"0.5 eV": 34, "0.75 eV": 30, "1 eV": 25, "1.25 eV": 28, "1.5 eV": 20, "2 eV": 16, "3 eV": 8.3, "5 eV": 2.8}, "plasmonic_quality_−ε1/ε2_at_633_nm": 0.24, "colour_CIELAB": {"L*": 80, "a*": -2, "b*": 2, "C*": 3}, "sunlight_absorbed_by_an_opaque_piece_percent": 41, "daylight_through_a_10_nm_film_percent": 29, "absorption_of_a_small_sphere_in_water_um2_per_um3": {"400 to 700 nm": 23, "700 to 1350 nm": 6.4}, "mean_interband_ε2_from_800_to_2500_nm": 27}, "structure": {"cell": {"a": 5.1}, "sites": [["Y", "4a", 0, 0, 0]], "relaxed_in": "r²SCAN", "starting_structure": "a calculated one from the Open Quantum Materials Database"}, "ground_state": {"method": "r²SCAN", "program": "dft", "energy_above_hull_meV_per_atom": 87, "magnetic_order": "none"}, "notes_on_the_results": {"notes": ["With the transitions between bands, the lowest plasmon lies at 6.07 eV, where the mean ε₁ rises through zero and ε₂, with the free electrons' part, is 1.9.", "Up to 8 eV, the mean ε₂ of the transitions between bands has 5 peaks, of which the lowest in energy and the most prominent are 34 at 0.6 eV, 8.7 at 3.8 eV, 4.0 at 6.7 eV and 6.0 at 7.8 eV. It is already over 1 at 0.3 eV, the lowest energy that is looked at, so no onset is given. A clear window, in which it stays under 1 just above the plasmon, is looked for only where the plasmon lies under 5 eV.", "Between 0.5 and 5 eV, a small sphere of it in water absorbs with its most prominent peak at 4.43 eV, where its cross-section for each volume is 142 μm² per μm³ and ε is −2.7 + 3.1i. The sphere's plasmon needs ε₁ near −3.5 and a small ε₂.", "The remaining notes are on the crystal's structure and ground state.", "Another structure of this formula, a measured one (COD 9010984) in space group P6_3/mmc, lies 87 meV per atom below the crystal."]}, "run_times": {"this_property": ["r²SCAN single point with independent-particle optics (1 atom, 12×12×12 k-mesh, 21 bands, k·p interpolation between the k-points): 9 s on 4 vCPUs (Intel Xeon)."]}}